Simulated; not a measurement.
{"formula": "InSnF3", "space_group": "P2_1/m", "property": "electric field gradients and quadrupole couplings", "method": {"name": "r²SCAN+rVV10", "program": "dft", "known_error": "In our tests on 74 crystals, 83 quadrupole couplings of various elements lay typically 10% from the measured ones, and within 25% four times in five, though small ones can be far off."}, "notes": ["The gradients are for atoms at rest. Vzz is the tensor's principal value of largest size. A coupling is the size of eQVzz/h, for the isotope's tabulated quadrupole moment Q (Stone, IAEA, INDC(NDS)-0833, 2021). A site's number counts its element's sites in the structure's order.", "Spin–orbit coupling is left out, which can move the gradients at and beside In and Sn. In our tests it moved some heavy elements' by next to nothing, and Bi's in Bi₂Se₃ by over half.", "The remaining notes are on the crystal's structure and ground state.", "The gap of a halide in r²SCAN+rVV10 is typically 25 to 35% too narrow, by our tests."], "caution": "The crystal's structure or ground state is in some doubt; see the notes after the results.", "structure": {"cell": {"a": 4.388, "b": 5.875, "c": 7.453, "beta": 107.75}, "sites": [["In", "2e", 0.1216, 0.25, -0.0637], ["Sn", "2e", 0.7126, 0.25, 0.42], ["F", "2e", 0.1767, 0.25, 0.3507], ["F", "4f", 0.4078, 0.5132, 0.7939]], "relaxed_in": "r²SCAN+rVV10", "starting_structure": "a calculated one from the Alexandria database"}, "values": {"sites": {"In": {"Vzz_1e21_V_per_m2": 5.97, "asymmetry": 0.2, "Vzz_axis": "at 86° to its shortest bond (to F)", "isotope": "115In", "quadrupole_coupling_size_MHz": 112, "highest_NQR_line_MHz": 18.5}, "Sn": {"Vzz_1e21_V_per_m2": -24.7, "asymmetry": 0.03}, "F1": {"Vzz_1e21_V_per_m2": 7.92, "asymmetry": 0.03}, "F2": {"Vzz_1e21_V_per_m2": 8.25, "asymmetry": 0.36}}}, "ground_state": {"method": "r²SCAN+rVV10", "program": "dft", "energy_above_hull_meV_per_atom": 106, "magnetic_order": "none"}, "notes_on_the_results": {"notes": ["By Löwdin's projections, In's p orbital along the axis of Vzz holds 0.23 electrons, and the two across it 0.30 each on average. These counts move charge from anions to cations, so they compare only between sites with like neighbours, and to about 0.03 electron. In our tests an imbalance of under 0.2 electron followed the gradient poorly.", "The remaining notes are on the crystal's structure and ground state.", "The crystal's relaxation moved far from the starting structure."]}, "run_times": {"this_property": ["r²SCAN+rVV10 single point with electric field gradients (10 atoms, 216 k-points): 7 s on 16 vCPUs (AMD EPYC).", "r²SCAN+rVV10 single point (10 atoms, 216 k-points): 8 s on 16 vCPUs (AMD EPYC).", "Together these used 4.0 vCPU-minutes."]}}